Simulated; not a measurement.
{"material": "amorphous Hf₅₄Lu₄₆ oxynitride with 29% N", "family": "amorphous high-κ oxides", "design": {"base": "Hf", "second": "Lu", "second_percent": 46, "third": null, "third_percent": 0, "fourth": null, "fourth_percent": 0, "nitrogen": 29}, "nominal_atomic_percent": {"Hf": 21.21, "Lu": 18.07, "N": 17.61, "O": 43.11}, "method": "One cell of this glass, which learned potentials quenched from the melt and DFT then relaxed. One cell's values scatter about the glass's. Springs kept the hot anions from pairing. So fast a quench leaves more disorder than a real glass has, and the composition may really crystallise or unmix. VASP then calculated the cells in r²SCAN+rVV10 at one k-point, without spin. A cell counts as relaxed if no force is over 0.15 eV/Å. A learned potential proposes how the ions follow a strain or a field, and directions in which it slides are pinned. That can leave one cell's modulus a fifth too high. The moduli are Voigt's averages, an upper bound. Neighbours are counted within 1.32 times the cation's usual distance to its three nearest anions, and their means are over the cations. The mean bond length averages each kind of bond's median. The formation energy is from the elements' crystals and molecules, whose runs had their own cutoff and k-meshes, with no correction. The electrons' responses are plain r²SCAN's. The spectrum is of independent electrons on a finer mesh, with the empty bands raised by HSE06's shift. Tauc's line is fitted where α is 30,000 to 200,000 per cm, and no gap is given where it ends well below the cells' lowest transitions. The index is at 633 nm, from ε∞ in a finite field, with that spectrum's dispersion.", "check_against_measurements": {"summary": "Against measurements on dense films and bulk glasses of oxides and oxynitrides, this method's mean error, and its root-mean-square error in a change, were: density 1% low and 5% (45 cases); Young's modulus 18% low and 21% (29 cases); index 1% high and 3% (34 cases); dielectric constant κ 3% low and 37% (76 cases); Tauc gap 13% low and 23% (31 cases, and 1 with no value). Over amorphous materials of all sorts, they were 1% high and 2% for 50 bond lengths, and 1% high and 13% for 53 coordination numbers. No formation energy or thermal conductivity was compared.", "properties": {"density": {"bar": "met", "least_change_taken_as_resolved": "12%"}, "Young's modulus": {"bar": "missed, with an error in a change of 21% (23% among films), against a bar of 11% and 64% for predicting no change", "least_change_taken_as_resolved": "26%"}, "refractive index": {"bar": "missed, with an error in a change of 4.1% among films, against a bar of 3.5% and 19% for predicting no change", "least_change_taken_as_resolved": "7%"}, "dielectric constant κ": {"bar": "missed, with an error in a change of 37% (45% among films), against a bar of 15% and 90% for predicting no change", "least_change_taken_as_resolved": "57%"}, "Tauc gap": {"bar": "missed, with an error in a change of 23%, against a bar of 9% and 39% for predicting no change", "least_change_taken_as_resolved": "26%"}, "mean bond length": {"bar": "missed, with an error in a change of 2.7% among films, against a bar of 2% and 22% for predicting no change", "least_change_taken_as_resolved": "4%"}, "mean coordination number": {"bar": "missed, with an error in a change of 13% (15% among films), against a bar of 10% and 69% for predicting no change", "least_change_taken_as_resolved": "17%"}}}, "atoms_in_the_cell": {"Hf": 22, "Lu": 18, "N": 18, "O": 44}, "density_g_per_cm3": 9.843, "youngs_modulus_gpa": 155.844, "mean_coordination": 6.0, "mean_bond_length_angstrom": 2.191, "formation_energy_ev_per_atom": -3.136, "bulk_modulus_gpa": 134.733, "shear_modulus_gpa": 59.609, "failures": [], "structure_from_the_learned_potential": {"cubic_cell_side_angstrom": 11.085, "positions_angstrom": {"Hf": [[7.029, 2.023, 7.593], [5.26, 7.225, 0.179], [3.283, 9.212, 8.687], [9.67, 1.944, 2.279], [6.933, 5.204, 6.109], [6.509, 8.736, 5.395], [4.35, 4.067, 0.538], [7.181, 0.671, 4.512], [1.515, 3.597, 3.153], [10.178, 1.007, 5.533], [3.708, 7.141, 6.13], [7.51, 5.21, 0.126], [6.071, 7.851, 8.34], [1.565, 3.49, 7.132], [0.824, 0.597, 8.436], [9.375, 4.357, 8.132], [2.236, 6.387, 0.214], [1.761, 11.03, 3.353], [10.084, 9.584, 3.47], [3.952, 10.712, 5.915], [7.327, 1.983, 10.795], [4.466, 9.046, 2.998]], "Lu": [[8.984, 7.367, 9.12], [0.372, 9.036, 6.384], [9.814, 4.333, 4.816], [3.804, 1.454, 8.798], [6.879, 3.941, 3.064], [4.437, 1.397, 2.529], [5.346, 10.481, 0.042], [7.638, 7.515, 2.591], [1.145, 6.527, 8.365], [4.556, 4.877, 8.408], [1.489, 1.992, 0.116], [1.145, 7.128, 3.27], [8.364, 10.477, 8.211], [9.937, 10.3, 0.352], [2.057, 9.665, 0.434], [4.32, 5.747, 3.149], [10.594, 5.2, 0.842], [4.381, 2.89, 5.489]], "N": [[0.682, 11.076, 10.44], [5.001, 8.712, 9.796], [2.592, 4.797, 1.755], [2.553, 10.937, 7.542], [6.049, 5.749, 1.552], [5.491, 7.516, 4.209], [5.705, 10.338, 4.406], [5.458, 6.371, 7.078], [0.319, 10.706, 4.831], [2.143, 8.074, 9.978], [3.643, 10.53, 1.813], [4.755, 8.973, 6.901], [8.066, 0.765, 6.325], [4.033, 5.715, 10.401], [1.581, 2.373, 8.995], [6.571, 0.763, 9.246], [6.877, 6.767, 9.98], [0.011, 4.8, 7.206]], "O": [[8.449, 2.686, 9.0], [0.109, 5.119, 3.343], [10.337, 10.721, 7.383], [9.2, 8.914, 1.831], [8.263, 5.949, 7.553], [10.935, 2.445, 4.09], [5.448, 4.663, 4.723], [8.962, 0.315, 3.665], [8.521, 2.808, 3.761], [8.163, 3.413, 1.163], [2.204, 1.807, 2.337], [10.971, 0.311, 2.17], [6.016, 8.787, 1.485], [3.003, 9.481, 4.453], [8.231, 8.8, 4.346], [6.073, 1.163, 1.079], [8.766, 6.112, 1.442], [1.056, 9.268, 2.468], [9.324, 5.31, 10.003], [8.014, 5.482, 4.356], [5.142, 1.143, 6.742], [8.875, 9.356, 9.884], [8.876, 0.987, 0.59], [3.479, 10.773, 10.082], [3.563, 7.546, 1.732], [2.806, 6.506, 4.472], [3.596, 3.164, 7.506], [2.319, 3.589, 5.049], [10.627, 7.811, 7.919], [2.85, 5.611, 7.332], [0.953, 5.354, 10.207], [7.623, 8.702, 7.382], [3.344, 1.031, 4.518], [4.797, 3.535, 2.417], [2.182, 8.116, 7.088], [0.579, 6.966, 1.249], [6.016, 3.715, 7.204], [6.147, 3.711, 10.453], [3.636, 2.385, 10.873], [0.016, 3.112, 1.367], [8.434, 3.614, 6.443], [5.949, 2.114, 4.075], [10.847, 8.023, 4.591], [0.234, 1.997, 6.787]]}}, "structure_relaxed_by_dft": {"cubic_cell_side_angstrom": 11.066, "positions_angstrom": {"Hf": [[6.952, 1.942, 7.54], [5.279, 7.23, 0.184], [3.297, 9.176, 8.67], [9.663, 1.994, 2.241], [6.909, 5.155, 6.124], [6.476, 8.808, 5.401], [4.353, 4.018, 0.548], [7.24, 0.709, 4.367], [1.503, 3.658, 3.134], [10.129, 1.074, 5.468], [3.765, 7.115, 6.072], [7.52, 5.203, 0.151], [6.111, 7.802, 8.327], [1.533, 3.505, 7.151], [0.773, 0.596, 8.421], [9.338, 4.288, 8.137], [2.268, 6.345, 0.17], [1.728, 0.022, 3.273], [10.034, 9.452, 3.566], [3.898, 10.687, 5.891], [7.33, 1.957, 10.78], [4.428, 9.054, 2.991]], "Lu": [[9.011, 7.351, 9.078], [0.522, 9.132, 6.375], [9.915, 4.476, 4.927], [3.781, 1.404, 8.807], [6.896, 3.906, 3.102], [4.465, 1.378, 2.588], [5.338, 10.469, 0.017], [7.576, 7.453, 2.639], [1.148, 6.547, 8.303], [4.513, 4.84, 8.408], [1.422, 1.878, 0.204], [1.225, 7.182, 3.24], [8.39, 10.46, 8.213], [9.935, 10.239, 0.422], [2.005, 9.531, 0.435], [4.326, 5.721, 3.132], [10.608, 5.264, 0.855], [4.311, 2.887, 5.51]], "N": [[0.662, 10.942, 10.358], [5.019, 8.684, 9.765], [2.614, 4.83, 1.756], [2.479, 10.869, 7.492], [6.067, 5.764, 1.576], [5.456, 7.529, 4.249], [5.673, 10.361, 4.318], [5.442, 6.322, 7.103], [0.283, 10.74, 4.754], [2.183, 7.997, 9.906], [3.525, 10.539, 1.838], [4.792, 8.963, 6.873], [7.996, 0.701, 6.236], [4.082, 5.678, 10.41], [1.501, 2.365, 9.02], [6.496, 0.727, 9.259], [6.903, 6.762, 9.989], [11.005, 4.829, 7.125]], "O": [[8.431, 2.57, 8.954], [0.117, 5.222, 3.319], [10.303, 10.765, 7.297], [9.156, 8.857, 1.888], [8.227, 5.896, 7.562], [10.86, 2.564, 4.069], [5.413, 4.67, 4.751], [9.036, 0.258, 3.526], [8.411, 2.591, 3.793], [8.198, 3.395, 1.21], [2.284, 1.919, 2.377], [0.107, 0.592, 1.969], [5.971, 8.787, 1.501], [2.937, 9.422, 4.45], [8.232, 8.744, 4.397], [6.119, 1.124, 1.128], [8.765, 6.109, 1.464], [0.889, 9.325, 2.436], [9.312, 5.274, 9.989], [8.012, 5.452, 4.369], [5.063, 1.113, 6.802], [8.86, 9.337, 9.906], [8.904, 0.99, 0.559], [3.452, 10.711, 10.073], [3.513, 7.559, 1.74], [2.808, 6.449, 4.461], [3.535, 3.119, 7.533], [2.258, 3.586, 5.051], [10.644, 7.9, 7.885], [2.816, 5.556, 7.295], [0.959, 5.349, 10.147], [7.657, 8.669, 7.389], [3.304, 1.028, 4.532], [4.83, 3.518, 2.42], [2.261, 8.07, 7.072], [0.637, 7.062, 1.182], [5.982, 3.662, 7.208], [6.174, 3.693, 10.491], [3.614, 2.359, 10.856], [0.052, 3.21, 1.393], [8.42, 3.58, 6.423], [5.901, 2.125, 4.163], [10.922, 7.98, 4.671], [0.226, 2.032, 6.734]]}}, "run_times": ["melt and quench on the learned potential PET-MAD-S 1.6 (with VASP's single points, to correct its pressure), 6 runs (99 to 102 atoms): 9,122 to 17,584 s each on 4 vCPUs (AMD EPYC).", "r²SCAN+rVV10 relaxation in VASP, 6 runs (99 to 102 atoms): 1,783 to 10,842 s each on 16 vCPUs (AMD EPYC, Intel Xeon).", "r²SCAN response to a field in VASP, 4 runs (99 to 102 atoms): 2,737 to 7,657 s each on 16 vCPUs (AMD EPYC, Intel Xeon).", "r²SCAN response to a field in VASP (again, by damped steps, as the Born charges had missed their sum rule) (102 atoms): 7,615 s on 16 vCPUs (AMD EPYC).", "r²SCAN+rVV10 force constants in VASP, 4 runs (99 to 102 atoms): 1,400 to 1,557 s each on 16 vCPUs (AMD EPYC, Intel Xeon).", "r²SCAN+rVV10 elastic constants in VASP, 6 runs (99 to 102 atoms): 1,861 to 2,772 s each on 16 vCPUs (AMD EPYC).", "HSE06 levels in VASP, 4 runs (99 to 102 atoms): 409 to 1,090 s each on 16 vCPUs (AMD EPYC, Intel Xeon).", "r²SCAN optical spectrum in VASP, 4 runs (99 to 102 atoms): 1,203 to 2,197 s each on 16 vCPUs (AMD EPYC)."]}